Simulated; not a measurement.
{"formula": "InBi", "space_group": "P6_3mc", "property": "optical response and colour of a metal", "method": {"name": "r²SCAN+rVV10", "program": "dft", "known_error": "In our tests on 21 metals, its reflectance near 633 nm missed the measured one by 4 percentage points in the median, but by 19 to 28 in copper, TiN and AuAl₂, and in an earlier test by 38 in VN."}, "notes": ["The spectrum is that of independent particles, without local fields or spin–orbit coupling. The free electrons' damping isn't calculated, but taken as 0.1 eV. The transitions between bands are smeared by 0.1 eV, and their lifetimes, which would smooth peaks and dips, are left out.", "A reflectance is a flat surface's at normal incidence, and the colour is that of its mirror reflection in daylight. They and ε are means over polarisations. The film is free-standing and has that mean ε, and the sunlight is AM1.5G. The sphere is far smaller than the wavelength, and a value for a range is a mean over photon energy."], "caution": "Some of these results are doubtful; see the notes after them.", "structure": {"cell": {"a": 4.734, "c": 7.799}, "sites": [["In", "2b", "1/3", "2/3", 0], ["Bi", "2b", "1/3", "2/3", 0.374]], "relaxed_in": "r²SCAN+rVV10", "starting_structure": "a calculated one from the Alexandria database"}, "values": {"unscreened_plasma_energy_of_free_electrons_eV": null, "polarisation_of_plasmon_and_onset": "none, as they are those of the mean ε", "lowest_plasmon_eV": null, "interband_onset_eV": null, "reflectance_percent": {"450 nm": 55, "550 nm": 49, "633 nm": 49, "650 nm": 48}, "permittivity_at_633_nm": {"ε1": 19, "ε2": 19}, "interband_ε2": {"0.5 eV": 5.3, "0.75 eV": 5.2, "1 eV": 7.8, "1.25 eV": 9.9, "1.5 eV": 9.8, "2 eV": 20, "3 eV": 15, "5 eV": 8.0}, "colour_CIELAB": {"L*": 76, "a*": 1, "b*": -5, "C*": 5}, "sunlight_absorbed_by_an_opaque_piece_percent": 54, "daylight_through_a_10_nm_film_percent": 20, "width_of_hyperbolic_range_eV": 0.0, "absorption_of_a_small_sphere_in_water_um2_per_um3": {"400 to 700 nm": 10, "700 to 1350 nm": 2.4}, "mean_interband_ε2_from_800_to_2500_nm": 7.7}, "ground_state": {"method": "r²SCAN+rVV10", "program": "dft", "energy_above_hull_meV_per_atom": 15, "magnetic_order": "none"}, "notes_on_the_results": {"notes": ["In this method it is a semimetal, whose few free carriers depend on how the Fermi level is smeared. Their plasma energy comes out about 0.5 eV (0.6 across c and 0.3 along c), which is too rough to count as a value, and the plasmon gets none either.", "Up to 8 eV, the mean ε₂ of the transitions between bands has local peaks of 24 at 2.6 eV and 15 at 4.4 eV. It is already over 1 at 0.3 eV, the lowest energy that is looked at, so no onset is given.", "At 633 nm, depending on the polarisation, it reflects 46% across c and 53% along c, a contrast of 6 points by the unrounded values.", "Between 0.5 and 5 eV, a small sphere of it in water absorbs with its most prominent peak at 3.69 eV, where its cross-section for each volume is 45 μm² per μm³ and ε is −1.2 + 6.5i for the polarisation that absorbs most. By 5 eV that cross-section has risen further, to 62. The sphere's plasmon needs ε₁ near −3.5 and a small ε₂.", "From 2.70 eV to 3.32 eV, ε₁ is negative for one polarisation and positive for another. But to count as hyperbolic it has to be larger in size than ε₂ in both, and no such range is 0.05 eV wide. Within that stretch it comes nearest at 3.20 eV, where ε is 2.4 + 15i across c and −6.3 + 11i along c.", "The remaining notes are on the crystal's structure and ground state.", "The crystal lies 15 meV per atom above another structure of this formula, one from the Materials Project in space group F-43m.", "The ground state's bands, in r²SCAN+rVV10, touch or overlap only slightly, and that functional can close a real gap."]}, "run_times": {"this_property": ["r²SCAN+rVV10 single point with independent-particle optics (4 atoms, 486 k-points, 70 bands, k·p interpolation between the k-points): 39 s on 4 vCPUs (AMD EPYC)."]}}